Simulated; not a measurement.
{"formula": "Cs4OI2", "space_group": "I4/mmm", "property": "refractive index and optical absorption", "method": {"name": "r²SCAN+rVV10 by independent particles, moved to HSE06's gap, without excitons, local fields, phonons or spin–orbit coupling", "program": "dft", "known_error": "In our tests on 54 crystals with direct gaps over 1.2 eV, it missed the refractive index measured below the gap by 3% on average, while Abbe numbers were about a quarter too high, and absorption near the edge was often only half the measured."}, "notes": ["If p, d or f levels of I form a band edge, spin–orbit coupling mixes them, which can brighten a weak or forbidden transition, though not one that parity forbids, and can shrink the spread between polarisations.", "The onsets share the error of HSE06's gap. In our tests on 150 semiconductors to which it gave 1 to 4 eV, HSE06 missed the measured gap by 0.3 eV on average, and was up to about 1 eV too narrow in ionic ones.", "The remaining notes are on the crystal's structure and ground state.", "The gap in r²SCAN+rVV10 is typically 20 to 30% too narrow, by our tests."], "caution": "Some of these results are doubtful; see the notes after them.", "values": {"refractive_index_at_long_wavelengths": 1.73, "electronic_permittivity": 3.0, "refractive_index_at_589_nm": 1.78, "refractive_index_at_589_nm_by_polarisation": {"across c": 1.76, "along c": 1.82}, "birefringence_at_long_wavelengths": 0.046, "birefringence_at_589_nm": 0.06, "abbe_number": null, "onset_of_direct_absorption_at_1_per_μm_eV": 3.48, "onset_above_band_gap_eV": 1.45, "onset_of_direct_absorption_at_10_per_μm_eV": 5.74, "direct_absorption_at_589_nm_per_μm": 0.056, "efficiency_of_an_ideal_solar_cell_0.5_μm_thick_by_direct_absorption_percent": 3.5}, "structure": {"cell": {"a": 5.8, "c": 18.885}, "sites": [["Cs", "4c", 0, 0.5, 0], ["Cs", "4e", 0, 0, 0.1477], ["O", "2a", 0, 0, 0], ["I", "4e", 0, 0, 0.3572]], "relaxed_in": "r²SCAN+rVV10", "starting_structure": "a calculated one from the Open Quantum Materials Database"}, "ground_state": {"method": "r²SCAN+rVV10", "program": "dft", "energy_above_hull_meV_per_atom": 42, "magnetic_order": "none"}, "notes_on_the_results": {"notes": ["Every transition is moved up by 0.81 eV, which makes the least direct gap 2.03 eV, as in HSE06. That is also its band gap.", "The transition across r²SCAN+rVV10's least direct gap, at Γ, is weak: its Kane energy 2|p|²/m is 0.03 eV, as a mean over polarisations (0.04 across c and 0.00 along c). That is summed over the 2 transitions within about 0.03 eV of the lowest. No transition at that point up to 3.0 eV higher has a mean Kane energy of 1 eV.", "Direct absorption that is under 1 per μm, but can still matter in a thick piece, begins at the least direct gap of 2.03 eV.", "Some polarisation reaches 1 per μm at 3.15 eV, and at 3.51 eV all of them do, a spread of 0.35 eV. By axis, it is first reached at 3.51 eV across c and 3.15 eV along c.", "Up to 9 eV, the mean ε₂, smoothed by 0.1 eV, has peaks of 0.49 at 4.1 eV, 4.5 at 6.8 eV and 4.2 at 7.6 eV.", "Light of 589 nm lies above the direct gap, so the index there is the real part of a complex one, which we haven't tested and which can change fast with the wavelength. The mean index rises by 0.0368 from 656 to 486 nm, for an Abbe number of 21.1, which doesn't count, since the crystal absorbs at or near those wavelengths.", "Sunlight (AM1.5G) offers 14.0 mA/cm² above the band gap of 2.03 eV, of which a film 500 nm thick on a mirror, with no reflection at its front, absorbs 2.3. With only the radiative loss of a perfect absorber with that gap, a film's efficiency would be 3.5%."]}, "run_times": {"this_property": ["HSE06 single point with band energies (7 atoms, 75 k-points, bands at 2 k-points): 23 s on 16 vCPUs (Intel Xeon).", "r²SCAN+rVV10 single point with independent-particle optics (7 atoms, 75 k-points, 91 bands, k·p interpolation between the k-points): 54 s on 4 vCPUs (Intel Xeon).", "r²SCAN+rVV10 single point with independent-particle optics (7 atoms, 75 k-points, 1 k-point for the optics, 14 empty bands): 37 s on 4 vCPUs (Intel Xeon).", "Together these used 12 vCPU-minutes."]}}